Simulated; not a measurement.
{"formula": "AlSb0.491As0.509", "space_group": "F-43m", "property": "random alloy", "of": {"alloy": "AlSb1-xAsx", "x": 0.509}, "method": {"name": "r²SCAN+rVV10 on a special quasirandom cell of 110 atoms, at 0 K and without the entropy of mixing; the gap is HSE06's without spin–orbit coupling, self-consistent on one k-point, plus what a dense mesh adds in the end members, and with degenerate band edges averaged", "program": "The DFT code, and icet 4.0 for the arrangement", "known_error": "In our tests on 14 alloys of tetrahedral semiconductors, the gap (with spin–orbit coupling, where that was calculated) was on average 0.2 eV narrower than the measured one (mostly at low temperature); outside the nitrides the bowing was on average 0.1 eV off, and usually too small; and six alloys' interaction parameters lay on average 0.03 eV from those fitted to phase diagrams, usually above."}, "notes": ["The distances are means over each shared site's 4 nearest atoms.", "The formation energy is relative to fcc Al, rhombohedral Sb and grey As.", "Our list of phases has no other structure of this formula, so none was compared.", "Coordinates of k are in the reciprocal axes of the conventional cell."], "values": {"band_gap_eV": 1.78, "band_gap_with_spin_orbit_eV": 1.63, "gap_type": "indirect", "valence_top_at": "Γ", "conduction_bottom_at": "near k = (0.89, 0, 0)", "bowing_at_this_x_eV": 0.72, "end_members_gaps_in_this_structure_eV": {"AlSb": 1.76, "AlAs": 2.15}, "mixing_energy_meV_per_atom": 27.6, "interaction_parameter_eV_per_shared_site": 0.221, "formation_energy_eV_per_atom": -0.398, "density_g_per_cm3": 4.03, "volume_Å3_per_atom": 25.72, "volume_above_vegards_law_percent": -0.2, "mean_nearest_neighbour_distances_Å": {"Al–Sb": 2.64, "Al–As": 2.48}}, "structure": {"cell": {"a": 5.904}, "sites": [["Al", "4a", 0, 0, 0], [{"Sb": 0.491, "As": 0.509}, "4c", 0.25, 0.25, 0.25]], "relaxed_in": "r²SCAN+rVV10", "starting_structure": "one between the relaxed AlSb and AlAs, both begun in the structure of AlSb, which is a measured one from the Crystallography Open Database"}, "ground_state": {"method": "r²SCAN+rVV10", "program": "dft", "energy_above_hull_meV_per_atom": 28}, "notes_on_the_results": {"notes": ["The gap with spin–orbit coupling is HSE06's, less the 0.15 eV that the coupling takes from r²SCAN+rVV10's gap in this cell.", "The structure is the supercell's average, in AlSb's symmetry, and the atoms lie up to 0.26 Å from its sites. A learned potential took the relaxation's first steps, and DFT finished it."]}, "run_times": {"this_property": ["r²SCAN+rVV10 single point, 7 runs (2 atoms): from 2 s (9×9×9 k-mesh) to 8 s (6×6×6 k-mesh, spin-polarised) on 4 vCPUs, summing to 33 s.", "r²SCAN+rVV10 relaxation, 2 runs (2 atoms, 6×6×6 k-mesh, 4 steps): 4 to 6 s each on 4 vCPUs.", "r²SCAN+rVV10 relaxation (110 atoms, 2×2×2 k-mesh, 4 steps): 18 min on 16 vCPUs (Intel Xeon).", "r²SCAN+rVV10 single point with band energies, 8 runs (2 atoms): from 1 s (6×6×6 k-mesh, bands at 52 k-points) to 3 s (55 k-points, bands at 5 k-points) on 4 vCPUs, summing to 15 s.", "r²SCAN+rVV10 single point with band energies (110 atoms, 1 k-point, bands at 8 k-points): 9.3 min on 16 vCPUs (Intel Xeon).", "r²SCAN+rVV10+SOC single point with band energies, 4 runs (2 atoms): from 6 s (55 k-points, bands at 5 k-points) to 14 s (5×5×5 k-mesh, bands at 9 k-points) on 4 vCPUs, summing to 38 s.", "r²SCAN+rVV10+SOC single point with band energies (110 atoms, 1 k-point, bands at 2 k-points): 27 min on 32 vCPUs (Intel Xeon).", "The learned potential PET-MAD, first guess at the structure, which DFT may not use (2 atoms): 12 s on 4 vCPUs (Intel Xeon).", "The learned potential PET-MAD, relaxations of the shaken end members, with the choice of their supercell (110 atoms): 40 s on 4 vCPUs (Intel Xeon).", "HSE06 single point with band energies, 4 runs (2 atoms, bands at 5 k-points): from 7 s (6×6×6 k-mesh) to 26 s (55 k-points) on 16 vCPUs, summing to 62 s.", "icet and the learned potential PET-MAD, search for a special quasirandom structure, and its relaxation to start DFT from (110 atoms): 62 s on 4 vCPUs (AMD EPYC).", "HSE06 single point with unfolded bands (110 atoms, 1 k-point, bands at 3 k-points): 35 min on 32 vCPUs (Intel Xeon).", "Together these used 41 vCPU-hours.", "Of these, the runs added for a random alloy's supercell used 41 vCPU-hours.", "Its runs, timed or not, include those on its pure end members."]}}